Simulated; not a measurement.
{"formula": "MgMn2Fe2(PO4)4", "space_group": "Pm", "property": "refractive index and optical absorption", "method": {"name": "r²SCAN+U by independent particles, moved to HSE06's gap, without excitons, local fields, phonons or spin–orbit coupling", "program": "dft", "known_error": "We have no test on magnets, and in our tests on 54 other crystals with direct gaps over 1.2 eV, it missed the refractive index measured below the gap by 3% on average."}, "notes": ["HSE06 can hold up moments and open a false gap in a compound that is really a metal, as many with one d electron or a mixed valence are.", "The onsets share the error of HSE06's gap. In our tests on 44 magnetic insulators of 3d metals, HSE06 missed the measured gap, mostly an edge of absorption, by 0.7 eV on average, and was usually too wide.", "The remaining notes are on the crystal's structure and ground state.", "In our tests on oxides, the gap in r²SCAN with a U missed measured ones by 0.5 eV on average, and was about as often too wide as too narrow.", "r²SCAN+U can choose the wrong magnetic order, or give one to a crystal that really has none."], "caution": "Some of these results are doubtful; see the notes after them.", "values": {"refractive_index_at_long_wavelengths": 1.81, "electronic_permittivity": 3.26, "refractive_index_at_589_nm": 1.94, "refractive_index_at_589_nm_by_polarisation": {"along a": 1.83, "along b": 1.98, "along c": 1.99}, "birefringence_at_long_wavelengths": 0.066, "birefringence_at_589_nm": 0.167, "abbe_number": null, "onset_of_direct_absorption_at_1_per_μm_eV": 2.18, "onset_above_band_gap_eV": 0.65, "onset_of_direct_absorption_at_10_per_μm_eV": 3.38, "direct_absorption_at_589_nm_per_μm": 0.051, "efficiency_of_an_ideal_solar_cell_0.5_μm_thick_by_direct_absorption_percent": 10.5}, "structure": {"cell": {"a": 4.972, "b": 5.908, "c": 9.848, "beta": 92.48}, "sites": [["Mg", "1a", 0.0024, 0, 0.0015], ["Mn", "1a", -0.0072, 0, 0.6424], ["Mn", "1b", 0.4916, 0.5, 0.7062], ["Fe", "1a", 0.5962, 0, 0.1807], ["Fe", "1b", 0.1431, 0.5, 0.2167], ["P", "1a", 0.1737, 0, 0.3451], ["P", "1a", 0.4696, 0, 0.838], ["P", "1b", 0.696, 0.5, 0.0205], ["P", "1b", 0.9393, 0.5, 0.5267], ["O", "1a", 0.2615, 0, 0.4913], ["O", "1a", 0.393, 0, 0.9905], ["O", "1a", 0.7762, 0, 0.8345], ["O", "1a", 0.872, 0, 0.3198], ["O", "1b", 0.2472, 0.5, 0.5588], ["O", "1b", 0.4088, 0.5, 0.0642], ["O", "1b", 0.7248, 0.5, 0.8671], ["O", "1b", 0.9137, 0.5, 0.3701], ["O", "2c", 0.3014, 0.2038, 0.2652], ["O", "2c", 0.3333, 0.2059, 0.7693], ["O", "2c", 0.7952, 0.2983, 0.591], ["O", "2c", 0.8596, 0.2936, 0.0842]], "relaxed_in": "r²SCAN+U (U = 1.7 eV on Mn and 2.5 eV on Fe)", "starting_structure": "a calculated one from the Alexandria database"}, "ground_state": {"method": "r²SCAN+U", "program": "dft", "energy_above_hull_meV_per_atom": 74, "magnetic_order": "antiferromagnetic", "kind_of_order_is_decided_in_this_method": false}, "notes_on_the_results": {"notes": ["Every transition is moved up by 1.23 eV, which makes the least direct gap 1.79 eV, as in HSE06. The band gap in HSE06 is 1.53 eV, and without phonons nothing is absorbed between the two.", "The transition across r²SCAN+U's least direct gap is forbidden or nearly so: its Kane energy 2|p|²/m is under 0.01 eV. No transition at that point up to 3.0 eV higher has a mean Kane energy of 1 eV.", "Direct absorption that is under 1 per μm, but can still matter in a thick piece, begins at the least direct gap of 1.79 eV.", "Some polarisation reaches 1 per μm at 2.17 eV, and at 3.34 eV all of them do, a spread of 1.17 eV. The first polarisation lies along b and the last at 14° from a, 90° apart. In between, the strongest absorption falls back to 0.67 per μm, at 3.07 eV.", "Up to 9 eV, the mean ε₂, smoothed by 0.1 eV, has 6 peaks, of which the lowest in energy and the most prominent are 0.43 at 2.3 eV, 1.4 at 3.6 eV, 1.1 at 4.4 eV and 1.4 at 6.7 eV.", "Light of 589 nm lies above the direct gap, so the index there is the real part of a complex one, which we haven't tested and which can change fast with the wavelength. The mean index rises by 0.0062 from 656 to 486 nm, for an Abbe number of 152.5, which doesn't count, since the crystal absorbs at or near those wavelengths.", "Sunlight (AM1.5G) offers 28.0 mA/cm² above the band gap of 1.53 eV, of which a film 500 nm thick on a mirror, with no reflection at its front, absorbs 9.5 by direct transitions. With only the radiative loss of a perfect absorber with that gap, a film's efficiency would be 10.5%. That is as uncertain as the absorption near the edge.", "The shift exceeds the gap that it corrects, so the strength of the absorption near the edge is uncertain. Where that absorption is strong, the index is uncertain too, even at long wavelengths. In a magnet one shift for all transitions is crude, and those within an ion's own shell, which colour many such crystals, are missing.", "The remaining notes are on the crystal's structure and ground state.", "The magnetic order is undecided, since the lowest states are too close to rank with confidence."]}, "run_times": {"this_property": ["HSE06 single point with band energies (50 atoms, 18 k-points, bands at 7 k-points, spin-polarised): 2.0 min on 32 vCPUs (Intel Xeon).", "r²SCAN+U single point with independent-particle optics (50 atoms, 64 k-points, 16-point k-mesh for the optics, 360 bands, k·p interpolation between the k-points, spin-polarised): 4.4 min on 16 vCPUs (Intel Xeon).", "r²SCAN+U single point with independent-particle optics (50 atoms, 64 k-points, 1 k-point for the optics, 102 empty bands, spin-polarised): 3.5 min on 16 vCPUs (Intel Xeon).", "Together these used 3.2 vCPU-hours."]}}